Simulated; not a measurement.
{"material": "amorphous Al₀.₉Si₀.₁O₁.₅₅ on InSb", "family": "amorphous insulators on silicon, germanium and other cubic channels", "design": {"channel": "InSb", "host": "Al", "guest": "Si", "share": 0.1, "nitrogen": 0}, "what": "one periodic stack of amorphous Al₀.₉Si₀.₁O₁.₅₅ and InSb(001), with two interfaces", "formula": "Al76In48O142Sb40Si8", "method": "A stack is periodic, with two abrupt interfaces on InSb(001), and has no native oxide, interlayer, hydrogen or fixed charge. Both of the channel's faces end in In. The insulator has just enough extra anions to take the electrons of the faces' cut bonds. The insulator was melted and quenched between the faces by the learned potential PET-MAD, with every mass set to 25 u, under restraints that keep the channel whole, its back bonds free of anions, the anions apart and the film unpolarised. Then r²SCAN relaxed it for up to about eight steps at one k-point, with the channel's inner planes held, and lined up the two sides by the potentials at their atoms. The insulator's edges are medians over 6 cells of the glass alone, which PET-MAD quenched and r²SCAN relaxed. They are from PBE0 with 1/ε∞ of exact exchange, in one snapshot of PET-MAD's zero-point and 300 K vibrations. The channel's edges are HSE06's at r²SCAN's lattice, with the valence edge raised as spin–orbit coupling raises r²SCAN's. The code is our DFT code, but for the channel's lattice and spin–orbit shift and the glass's ε∞, which are VASP's.", "check_against_measurements": {"summary": "This method failed its check, against internal photoemission from one group on 12 channels and photoemission from seven groups on silicon. Between channels, a change in the insulator's conduction edge over the channel's valence edge was 0.68 eV off (root mean square), where 0.5 was allowed and predicting no change gives 0.70. A change of insulator was 0.69 eV off for electrons, against 0.64, and 0.87 for holes, against 0.92. Without silica, both were about twice as far off as predicting no change. Against internal photoemission, the conduction edges of insulators other than silica lay 0.5 eV too low on silicon, on average, and 0.5 eV too high on germanium. Barriers for holes were 0.7 eV too high on average, and Al₂O₃'s and HfO₂'s on silicon 0.9 to 2.3 eV too high. Nine of the alloy channels weren't compared, SiGe among them. The channel's gap, which the barrier for electrons subtracts, is unchecked, as are the density, the permittivity and the bonds.", "properties": {}}, "caveats": ["The potential feels no long-range field, and it sets where the ions near the interface end up, and so the interface's dipole. Melting eight pairs again in r²SCAN moved their mean barriers by up to 0.7 eV, and the standard errors leave that out.", "A stack has a gap if r²SCAN gives it over 0.3 eV at its one k-point. The others are averaged in, and the mean is unsound if they are the majority.", "By our own rule, a cell is partly crystallised if its cations' strongest Bragg peak is over half a perfect crystal's. Glassy ones have 0.15 to 0.4 of it, and some lie between.", "The hybrid's gaps of these glasses can miss those of real films by about 2 eV either way. Silica's is 9.9 eV against a measured 8.9 (Afanas'ev and Stesmans, 2000)."], "caution": "Some of these results are doubtful; see the notes after them.", "against_photoemission": "This very pair wasn't compared. In the check's Al₂O₃ on InSb, the insulator's conduction edge over the channel's valence edge is 0.12 eV above one group's measured value, and the barrier for holes is 0.94 eV above what follows from that group's gap of the insulator. This design may miss by another amount.", "this_stack": {"electron_barrier_ev": 3.932, "hole_barrier_ev": 3.551, "r2scan_gap_at_one_k_point_ev": 0.994}, "mean_of_all_stacks": {"electron_barrier_ev": 3.342, "hole_barrier_ev": 4.142, "percent_with_a_gap": 100.0}, "partly_crystallised": false, "strongest_bragg_peak_of_the_cations": 0.111, "mean_atom_of_the_channel_faces": {"bonds_to_insulator_anions": 2.375, "bonds_to_insulator_cations": 0.562, "bonds_along_the_face": 0.0, "share_with_under_four_bonds": 0.0}, "largest_force_left_ev_angstrom": 0.207, "quench_ps": 13.8, "structure_from_learned_potential": {"lattice_angstrom": [[13.113, 0.0, 0.0], [0.0, 13.113, 0.0], [0.0, 0.0, 34.906]], "sites_fractional": [["In", 0.0446, 0.0469, 0.4661], ["In", 0.2452, 0.2639, 0.4736], ["In", 0.9821, 0.4545, 0.4725], ["In", 0.2028, 0.7845, 0.4765], ["In", 0.5237, 0.0265, 0.4471], ["In", 0.7337, 0.2539, 0.4553], ["In", 0.5325, 0.5527, 0.4701], ["In", 0.74, 0.7841, 0.4683], ["Sb", 0.1351, 0.3868, 0.421], ["Sb", 0.3631, 0.1434, 0.4207], ["Sb", 0.1109, 0.8863, 0.4161], ["Sb", 0.3649, 0.6494, 0.4308], ["Sb", 0.6134, 0.398, 0.4204], ["Sb", 0.8843, 0.1338, 0.4209], ["Sb", 0.6327, 0.8769, 0.4083], ["Sb", 0.8783, 0.6291, 0.4325], ["In", 0.0082, 0.2576, 0.375], ["In", 0.2549, 0.0047, 0.3741], ["In", 0.9891, 0.7391, 0.376], ["In", 0.2653, 0.5154, 0.3769], ["In", 0.4995, 0.2568, 0.375], ["In", 0.7645, 0.0118, 0.3728], ["In", 0.4929, 0.7431, 0.3747], ["In", 0.7601, 0.512, 0.3779], ["Sb", 0.125, 0.125, 0.3287], ["Sb", 0.375, 0.375, 0.3287], ["Sb", 0.125, 0.625, 0.3287], ["Sb", 0.375, 0.875, 0.3287], ["Sb", 0.625, 0.125, 0.3287], ["Sb", 0.875, 0.375, 0.3287], ["Sb", 0.625, 0.625, 0.3287], ["Sb", 0.875, 0.875, 0.3287], ["In", 0.0, 0.0, 0.2818], ["In", 0.25, 0.25, 0.2818], ["In", 0.0, 0.5, 0.2818], ["In", 0.25, 0.75, 0.2818], ["In", 0.5, 0.0, 0.2818], ["In", 0.75, 0.25, 0.2818], ["In", 0.5, 0.5, 0.2818], ["In", 0.75, 0.75, 0.2818], ["Sb", 0.125, 0.375, 0.2348], ["Sb", 0.375, 0.125, 0.2348], ["Sb", 0.125, 0.875, 0.2348], ["Sb", 0.375, 0.625, 0.2348], ["Sb", 0.625, 0.375, 0.2348], ["Sb", 0.875, 0.125, 0.2348], ["Sb", 0.625, 0.875, 0.2348], ["Sb", 0.875, 0.625, 0.2348], ["In", 0.0, 0.25, 0.1878], ["In", 0.25, 0.0, 0.1878], ["In", 0.0, 0.75, 0.1878], ["In", 0.25, 0.5, 0.1878], ["In", 0.5, 0.25, 0.1878], ["In", 0.75, 0.0, 0.1878], ["In", 0.5, 0.75, 0.1878], ["In", 0.75, 0.5, 0.1878], ["Sb", 0.125, 0.125, 0.1409], ["Sb", 0.375, 0.375, 0.1409], ["Sb", 0.125, 0.625, 0.1409], ["Sb", 0.375, 0.875, 0.1409], ["Sb", 0.625, 0.125, 0.1409], ["Sb", 0.875, 0.375, 0.1409], ["Sb", 0.625, 0.625, 0.1409], ["Sb", 0.875, 0.875, 0.1409], ["In", 0.0109, 0.9929, 0.091], ["In", 0.2404, 0.2591, 0.0921], ["In", 0.0128, 0.4937, 0.0893], ["In", 0.2459, 0.7489, 0.0938], ["In", 0.4966, 0.0072, 0.0953], ["In", 0.7561, 0.2433, 0.093], ["In", 0.4996, 0.4996, 0.0972], ["In", 0.7508, 0.7527, 0.0951], ["Sb", 0.1203, 0.3616, 0.0374], ["Sb", 0.368, 0.1226, 0.048], ["Sb", 0.1125, 0.8522, 0.0413], ["Sb", 0.3652, 0.6071, 0.0524], ["Sb", 0.6267, 0.3779, 0.0523], ["Sb", 0.8754, 0.1222, 0.0367], ["Sb", 0.6336, 0.8896, 0.0526], ["Sb", 0.8672, 0.6246, 0.0489], ["In", 0.8987, 0.2713, 0.9792], ["In", 0.2844, 0.9477, 0.0101], ["In", 0.9631, 0.726, 0.9883], ["In", 0.2809, 0.4663, 0.9963], ["In", 0.4847, 0.2721, 0.0095], ["In", 0.761, 0.9709, 0.9942], ["In", 0.5077, 0.7395, 0.0238], ["In", 0.7227, 0.5161, 0.0028], ["O", 0.8603, 0.972, 0.8321], ["O", 0.5337, 0.6159, 0.6128], ["Al", 0.9839, 0.5243, 0.7907], ["Si", 0.2153, 0.4795, 0.797], ["O", 0.6732, 0.5169, 0.9441], ["O", 0.1937, 0.7803, 0.7616], ["O", 0.6802, 0.5557, 0.7608], ["O", 0.1448, 0.728, 0.6016], ["O", 0.8539, 0.4259, 0.9862], ["Al", 0.3604, 0.7642, 0.5593], ["O", 0.553, 0.26, 0.9552], ["O", 0.9184, 0.9639, 0.7359], ["Al", 0.6039, 0.6357, 0.9465], ["O", 0.8197, 0.8335, 0.5186], ["Al", 0.1838, 0.7695, 0.8658], ["Al", 0.9161, 0.418, 0.7157], ["O", 0.9195, 0.2059, 0.5334], ["O", 0.037, 0.132, 0.6954], ["Al", 0.1125, 0.0203, 0.7087], ["O", 0.0402, 0.2687, 0.807], ["Al", 0.2535, 0.9431, 0.6011], ["Al", 0.281, 0.2262, 0.8953], ["Si", 0.8863, 0.4606, 0.8729], ["O", 0.6734, 0.7182, 0.9142], ["Si", 0.3104, 0.9379, 0.6772], ["Al", 0.7729, 0.807, 0.9235], ["O", 0.7649, 0.4103, 0.8767], ["O", 0.2508, 0.5871, 0.9586], ["Al", 0.657, 0.5979, 0.6309], ["O", 0.8306, 0.3909, 0.5641], ["O", 0.4187, 0.9612, 0.4938], ["Al", 0.5423, 0.9505, 0.6732], ["O", 0.316, 0.8348, 0.7057], ["O", 0.3603, 0.644, 0.5859], ["Al", 0.3252, 0.1861, 0.6369], ["O", 0.23, 0.1096, 0.9056], ["Al", 0.6857, 0.3839, 0.6757], ["O", 0.3506, 0.9491, 0.8756], ["Al", 0.7502, 0.8384, 0.6467], ["O", 0.7172, 0.5345, 0.5946], ["Al", 0.4817, 0.564, 0.8857], ["O", 0.9449, 0.3495, 0.8755], ["O", 0.9247, 0.7425, 0.7135], ["O", 0.5857, 0.6863, 0.8044], ["O", 0.4195, 0.9826, 0.6642], ["O", 0.4991, 0.4979, 0.7874], ["O", 0.2003, 0.2369, 0.6447], ["O", 0.1067, 0.0329, 0.7583], ["Al", 0.7599, 0.4561, 0.7572], ["O", 0.2936, 0.9557, 0.798], ["O", 0.6835, 0.8078, 0.8416], ["O", 0.2413, 0.0294, 0.6937], ["Al", 0.9232, 0.2034, 0.8169], ["Al", 0.1209, 0.3106, 0.6118], ["O", 0.9695, 0.8758, 0.5775], ["O", 0.1269, 0.6899, 0.6851], ["O", 0.9718, 0.9717, 0.9052], ["Al", 0.004, 0.642, 0.7117], ["Al", 0.4096, 0.8748, 0.9476], ["O", 0.2552, 0.8766, 0.6421], ["O", 0.7773, 0.893, 0.5938], ["Al", 0.0492, 0.2427, 0.5294], ["O", 0.025, 0.3975, 0.5942], ["Al", 0.0805, 0.316, 0.7623], ["O", 0.4568, 0.4338, 0.7095], ["O", 0.5321, 0.9112, 0.9335], ["Al", 0.5047, 0.5541, 0.6948], ["Al", 0.4267, 0.6893, 0.6278], ["Al", 0.8666, 0.6418, 0.6152], ["O", 0.4749, 0.6149, 0.9348], ["O", 0.1149, 0.1766, 0.4923], ["O", 0.9208, 0.5186, 0.8348], ["Al", 0.714, 0.9045, 0.5444], ["O", 0.282, 0.0718, 0.6128], ["O", 0.6171, 0.564, 0.8692], ["Al", 0.8818, 0.0786, 0.5452], ["O", 0.5425, 0.847, 0.706], ["Al", 0.1768, 0.8005, 0.7105], ["O", 0.1118, 0.5479, 0.6307], ["O", 0.1483, 0.277, 0.8825], ["Al", 0.6592, 0.9056, 0.7265], ["Al", 0.5085, 0.1923, 0.7861], ["O", 0.302, 0.9565, 0.951], ["O", 0.6183, 0.5131, 0.6701], ["O", 0.6222, 0.0307, 0.7018], ["O", 0.519, 0.6375, 0.7344], ["O", 0.9048, 0.5215, 0.912], ["Al", 0.4609, 0.5524, 0.5751], ["Al", 0.6937, 0.2446, 0.8019], ["O", 0.0485, 0.3381, 0.6583], ["O", 0.6384, 0.6695, 0.4855], ["Al", 0.2036, 0.1135, 0.574], ["O", 0.9864, 0.1439, 0.8558], ["Al", 0.3313, 0.3557, 0.5683], ["O", 0.7178, 0.9229, 0.9018], ["O", 0.9804, 0.0083, 0.5194], ["O", 0.4447, 0.8063, 0.606], ["Al", 0.0688, 0.9215, 0.5416], ["O", 0.3659, 0.78, 0.9161], ["O", 0.7579, 0.8608, 0.6975], ["Al", 0.6727, 0.1566, 0.7153], ["O", 0.8003, 0.1676, 0.7074], ["Al", 0.3073, 0.8203, 0.7887], ["Al", 0.5788, 0.8242, 0.8042], ["O", 0.3438, 0.2969, 0.5205], ["Al", 0.9189, 0.7772, 0.5457], ["O", 0.6356, 0.8894, 0.4993], ["O", 0.0529, 0.7842, 0.5267], ["Si", 0.891, 0.9381, 0.6057], ["O", 0.2066, 0.5992, 0.8026], ["O", 0.7515, 0.0436, 0.5356], ["O", 0.6114, 0.2778, 0.6948], ["Al", 0.1074, 0.2018, 0.8445], ["Al", 0.6607, 0.1966, 0.9379], ["O", 0.0111, 0.3547, 0.949], ["O", 0.03, 0.6313, 0.7639], ["O", 0.4243, 0.2221, 0.8923], ["Al", 0.4455, 0.7593, 0.7203], ["O", 0.2012, 0.6755, 0.9004], ["Al", 0.83, 0.3101, 0.5269], ["O", 0.8574, 0.3612, 0.4814], ["O", 0.637, 0.1185, 0.4685], ["Al", 0.1251, 0.6079, 0.9339], ["O", 0.75, 0.6994, 0.6378], ["Si", 0.6142, 0.9867, 0.9149], ["O", 0.8222, 0.8371, 0.9686], ["O", 0.4072, 0.8415, 0.9961], ["O", 0.6637, 0.0631, 0.9495], ["O", 0.6321, 0.165, 0.7647], ["O", 0.6437, 0.767, 0.5656], ["O", 0.621, 0.8877, 0.6387], ["O", 0.5239, 0.1462, 0.5352], ["O", 0.2085, 0.3902, 0.5803], ["O", 0.648, 0.2343, 0.8896], ["Al", 0.5153, 0.9016, 0.5205], ["Al", 0.4453, 0.3352, 0.9263], ["O", 0.7376, 0.35, 0.7818], ["O", 0.4812, 0.8837, 0.8315], ["O", 0.7828, 0.4165, 0.7075], ["O", 0.5725, 0.949, 0.5626], ["O", 0.5696, 0.0545, 0.8811], ["O", 0.0633, 0.3734, 0.5187], ["Al", 0.5818, 0.6974, 0.53], ["Si", 0.792, 0.4389, 0.6028], ["O", 0.2961, 0.101, 0.5355], ["O", 0.0351, 0.5713, 0.9706], ["O", 0.401, 0.3735, 0.9755], ["Si", 0.0933, 0.6677, 0.6377], ["Al", 0.2443, 0.9794, 0.9057], ["O", 0.4671, 0.7757, 0.5274], ["O", 0.1801, 0.9377, 0.5033], ["Al", 0.4036, 0.1853, 0.5437], ["O", 0.3484, 0.5525, 0.8851], ["O", 0.4514, 0.1092, 0.8191], ["O", 0.1489, 0.8823, 0.892], ["Al", 0.6246, 0.698, 0.8624], ["Al", 0.4211, 0.418, 0.7605], ["O", 0.8883, 0.668, 0.5679], ["O", 0.8919, 0.4816, 0.7596], ["O", 0.096, 0.4441, 0.781], ["O", 0.1138, 0.2109, 0.5731], ["Al", 0.1158, 0.2464, 0.6865], ["Al", 0.6487, 0.1312, 0.5195], ["O", 0.1446, 0.9896, 0.5753], ["O", 0.4276, 0.6622, 0.6765], ["O", 0.3226, 0.8982, 0.5609], ["O", 0.4093, 0.2256, 0.6708], ["Al", 0.9222, 0.1653, 0.7244], ["O", 0.1299, 0.482, 0.9046], ["O", 0.3091, 0.3554, 0.9108], ["Al", 0.2547, 0.4566, 0.8833], ["Si", 0.5709, 0.5929, 0.775], ["O", 0.7984, 0.221, 0.8355], ["O", 0.6445, 0.9007, 0.7738], ["Al", 0.5675, 0.8488, 0.5952], ["O", 0.4219, 0.7875, 0.7682], ["Al", 0.5315, 0.1775, 0.8653], ["O", 0.9722, 0.6877, 0.6406], ["Al", 0.4762, 0.296, 0.7024], ["Al", 0.9694, 0.0111, 0.8587], ["Al", 0.1218, 0.6968, 0.7922], ["O", 0.2968, 0.7778, 0.8375], ["O", 0.8826, 0.5052, 0.6263], ["O", 0.9664, 0.3009, 0.732], ["Al", 0.7786, 0.2724, 0.8828], ["O", 0.9867, 0.5132, 0.6923], ["O", 0.9208, 0.1295, 0.775], ["Al", 0.9032, 0.8669, 0.7027], ["O", 0.52, 0.4259, 0.8999], ["O", 0.0537, 0.9761, 0.8203], ["O", 0.0828, 0.7501, 0.8347], ["O", 0.4527, 0.2818, 0.7541], ["Al", 0.9493, 0.4773, 0.9567], ["O", 0.6235, 0.6591, 0.9947], ["O", 0.4901, 0.7025, 0.8676], ["O", 0.8692, 0.8048, 0.8874], ["Al", 0.1002, 0.4539, 0.5588], ["O", 0.5733, 0.2526, 0.8245], ["O", 0.903, 0.055, 0.5939], ["O", 0.1691, 0.2767, 0.7299], ["O", 0.7396, 0.3597, 0.6318], ["Al", 0.406, 0.8106, 0.8669], ["O", 0.2947, 0.4427, 0.7652], ["O", 0.5206, 0.5768, 0.5317], ["Al", 0.3307, 0.6483, 0.9231], ["Al", 0.1351, 0.6915, 0.5531], ["Al", 0.6514, 0.4617, 0.8989], ["Al", 0.0624, 0.3628, 0.9029], ["O", 0.251, 0.729, 0.5293], ["Al", 0.3028, 0.9747, 0.5193], ["Al", 0.3972, 0.9918, 0.8308], ["Al", 0.1753, 0.0233, 0.8011], ["O", 0.2053, 0.1331, 0.8255], ["Al", 0.0079, 0.8456, 0.9049], ["O", 0.887, 0.898, 0.6498], ["O", 0.4284, 0.4313, 0.5809], ["Al", 0.9766, 0.0024, 0.7776], ["O", 0.7171, 0.2468, 0.5167], ["O", 0.3579, 0.234, 0.5891], ["O", 0.0346, 0.7441, 0.9365], ["O", 0.7929, 0.2399, 0.9336], ["O", 0.2363, 0.42, 0.8362], ["Al", 0.0111, 0.4636, 0.6414], ["O", 0.1019, 0.5717, 0.5386], ["O", 0.0867, 0.8925, 0.6983], ["Al", 0.7877, 0.8836, 0.8565]]}, "structure_after_r2scan": {"lattice_angstrom": [[13.113, 0.0, 0.0], [0.0, 13.113, 0.0], [0.0, 0.0, 34.906]], "sites_fractional": [["In", 0.033, 0.043, 0.4678], ["In", 0.2412, 0.2528, 0.4757], ["In", 0.9747, 0.4467, 0.4738], ["In", 0.1919, 0.7778, 0.481], ["In", 0.5167, 0.0192, 0.4512], ["In", 0.7248, 0.2486, 0.458], ["In", 0.5235, 0.5497, 0.4721], ["In", 0.7315, 0.7783, 0.4706], ["Sb", 0.1323, 0.3816, 0.4239], ["Sb", 0.3608, 0.1376, 0.4219], ["Sb", 0.1058, 0.8825, 0.4191], ["Sb", 0.3589, 0.6469, 0.4321], ["Sb", 0.6089, 0.3954, 0.4224], ["Sb", 0.8772, 0.1339, 0.4217], ["Sb", 0.6281, 0.8748, 0.4104], ["Sb", 0.874, 0.6245, 0.4343], ["In", 0.0062, 0.2557, 0.3757], ["In", 0.2499, 0.9991, 0.3753], ["In", 0.9857, 0.7358, 0.3769], ["In", 0.2606, 0.5112, 0.3781], ["In", 0.4969, 0.2545, 0.3757], ["In", 0.7604, 0.0079, 0.3733], ["In", 0.4891, 0.7401, 0.3756], ["In", 0.7564, 0.5082, 0.3785], ["Sb", 0.125, 0.125, 0.3287], ["Sb", 0.375, 0.375, 0.3287], ["Sb", 0.125, 0.625, 0.3287], ["Sb", 0.375, 0.875, 0.3287], ["Sb", 0.625, 0.125, 0.3287], ["Sb", 0.875, 0.375, 0.3287], ["Sb", 0.625, 0.625, 0.3287], ["Sb", 0.875, 0.875, 0.3287], ["In", 0.0, 0.0, 0.2818], ["In", 0.25, 0.25, 0.2818], ["In", 0.0, 0.5, 0.2818], ["In", 0.25, 0.75, 0.2818], ["In", 0.5, 0.0, 0.2818], ["In", 0.75, 0.25, 0.2818], ["In", 0.5, 0.5, 0.2818], ["In", 0.75, 0.75, 0.2818], ["Sb", 0.125, 0.375, 0.2348], ["Sb", 0.375, 0.125, 0.2348], ["Sb", 0.125, 0.875, 0.2348], ["Sb", 0.375, 0.625, 0.2348], ["Sb", 0.625, 0.375, 0.2348], ["Sb", 0.875, 0.125, 0.2348], ["Sb", 0.625, 0.875, 0.2348], ["Sb", 0.875, 0.625, 0.2348], ["In", 0.0, 0.25, 0.1878], ["In", 0.25, 0.0, 0.1878], ["In", 0.0, 0.75, 0.1878], ["In", 0.25, 0.5, 0.1878], ["In", 0.5, 0.25, 0.1878], ["In", 0.75, 0.0, 0.1878], ["In", 0.5, 0.75, 0.1878], ["In", 0.75, 0.5, 0.1878], ["Sb", 0.125, 0.125, 0.1409], ["Sb", 0.375, 0.375, 0.1409], ["Sb", 0.125, 0.625, 0.1409], ["Sb", 0.375, 0.875, 0.1409], ["Sb", 0.625, 0.125, 0.1409], ["Sb", 0.875, 0.375, 0.1409], ["Sb", 0.625, 0.625, 0.1409], ["Sb", 0.875, 0.875, 0.1409], ["In", 0.0116, 0.9914, 0.0898], ["In", 0.2418, 0.2553, 0.092], ["In", 0.0113, 0.4943, 0.089], ["In", 0.2445, 0.7486, 0.0928], ["In", 0.496, 0.0077, 0.0952], ["In", 0.7577, 0.2402, 0.0934], ["In", 0.5005, 0.4988, 0.0977], ["In", 0.7534, 0.7504, 0.0949], ["Sb", 0.1197, 0.3593, 0.0381], ["Sb", 0.3657, 0.1174, 0.0464], ["Sb", 0.1168, 0.8528, 0.0372], ["Sb", 0.3643, 0.6047, 0.0524], ["Sb", 0.6286, 0.376, 0.0533], ["Sb", 0.8737, 0.1139, 0.0383], ["Sb", 0.6318, 0.8852, 0.0526], ["Sb", 0.8709, 0.6263, 0.0469], ["In", 0.9091, 0.2691, 0.9844], ["In", 0.2926, 0.9428, 0.0043], ["In", 0.9725, 0.7246, 0.9853], ["In", 0.2799, 0.4654, 0.9966], ["In", 0.4845, 0.269, 0.0118], ["In", 0.7622, 0.9604, 0.9947], ["In", 0.5077, 0.7349, 0.0233], ["In", 0.7263, 0.5112, 0.0034], ["O", 0.8682, 0.9536, 0.829], ["O", 0.5259, 0.6028, 0.6163], ["Al", 0.9818, 0.5069, 0.7947], ["Si", 0.2072, 0.4743, 0.8], ["O", 0.6721, 0.5086, 0.9451], ["O", 0.1551, 0.7729, 0.7683], ["O", 0.6853, 0.5278, 0.7735], ["O", 0.1335, 0.7242, 0.606], ["O", 0.8619, 0.4224, 0.99], ["Al", 0.3525, 0.7569, 0.5632], ["O", 0.5563, 0.2547, 0.9589], ["O", 0.8995, 0.9647, 0.7369], ["Al", 0.6008, 0.6263, 0.9477], ["O", 0.8099, 0.8264, 0.5214], ["Al", 0.1898, 0.7777, 0.8695], ["Al", 0.9126, 0.4053, 0.7186], ["O", 0.913, 0.198, 0.5348], ["O", 0.0217, 0.1295, 0.6956], ["Al", 0.0949, 0.0197, 0.7075], ["O", 0.0351, 0.255, 0.8118], ["Al", 0.2471, 0.9351, 0.6056], ["Al", 0.2864, 0.2293, 0.8955], ["Si", 0.8858, 0.4526, 0.8772], ["O", 0.6649, 0.7135, 0.9161], ["Si", 0.2895, 0.9342, 0.6838], ["Al", 0.7677, 0.7983, 0.9231], ["O", 0.766, 0.4062, 0.8792], ["O", 0.2528, 0.5809, 0.9573], ["Al", 0.652, 0.5855, 0.6314], ["O", 0.8301, 0.3822, 0.5665], ["O", 0.4108, 0.9548, 0.4975], ["Al", 0.533, 0.9343, 0.681], ["O", 0.2638, 0.8529, 0.7178], ["O", 0.3532, 0.6358, 0.5897], ["Al", 0.3152, 0.1793, 0.6405], ["O", 0.2442, 0.1105, 0.9036], ["Al", 0.6852, 0.37, 0.678], ["O", 0.3718, 0.9446, 0.8697], ["Al", 0.743, 0.8285, 0.6492], ["O", 0.708, 0.519, 0.5953], ["Al", 0.4805, 0.5588, 0.8846], ["O", 0.9378, 0.3362, 0.8807], ["O", 0.9306, 0.7448, 0.7211], ["O", 0.5916, 0.6846, 0.8017], ["O", 0.4079, 0.9658, 0.678], ["O", 0.4922, 0.4968, 0.7901], ["O", 0.1904, 0.2317, 0.6473], ["O", 0.0924, 0.0257, 0.757], ["Al", 0.7618, 0.4295, 0.7632], ["O", 0.2851, 0.9401, 0.7928], ["O", 0.6766, 0.8057, 0.845], ["O", 0.2193, 0.0348, 0.6899], ["Al", 0.9209, 0.1859, 0.8221], ["Al", 0.1123, 0.3054, 0.6145], ["O", 0.9586, 0.8703, 0.5791], ["O", 0.1122, 0.6861, 0.6899], ["O", 0.9695, 0.9151, 0.8983], ["Al", 0.9932, 0.6332, 0.7181], ["Al", 0.4225, 0.8681, 0.9434], ["O", 0.2538, 0.8677, 0.6465], ["O", 0.7657, 0.8863, 0.5966], ["Al", 0.0428, 0.2348, 0.5315], ["O", 0.0189, 0.3946, 0.5978], ["Al", 0.0742, 0.3, 0.7662], ["O", 0.4505, 0.4281, 0.7111], ["O", 0.547, 0.9069, 0.9335], ["Al", 0.5083, 0.5402, 0.6949], ["Al", 0.4213, 0.68, 0.6312], ["Al", 0.8603, 0.6359, 0.6175], ["O", 0.473, 0.6107, 0.9341], ["O", 0.1086, 0.1695, 0.4944], ["O", 0.9254, 0.5085, 0.8397], ["Al", 0.7043, 0.8984, 0.547], ["O", 0.2779, 0.0642, 0.6158], ["O", 0.6182, 0.5585, 0.8703], ["Al", 0.8736, 0.0718, 0.5467], ["O", 0.5462, 0.8345, 0.7155], ["Al", 0.1385, 0.8007, 0.7171], ["O", 0.1034, 0.5458, 0.6361], ["O", 0.1484, 0.2691, 0.8832], ["Al", 0.6701, 0.9004, 0.7295], ["Al", 0.506, 0.1871, 0.787], ["O", 0.3263, 0.9617, 0.9469], ["O", 0.6198, 0.4978, 0.6709], ["O", 0.62, 0.0188, 0.7052], ["O", 0.544, 0.6185, 0.7341], ["O", 0.9078, 0.5129, 0.916], ["Al", 0.4526, 0.5437, 0.5776], ["Al", 0.697, 0.2207, 0.8066], ["O", 0.0401, 0.3355, 0.6623], ["O", 0.6292, 0.6646, 0.4882], ["Al", 0.196, 0.1061, 0.5778], ["O", 0.9913, 0.1193, 0.859], ["Al", 0.3228, 0.348, 0.571], ["O", 0.7287, 0.9215, 0.9016], ["O", 0.9737, 0.002, 0.5217], ["O", 0.4379, 0.797, 0.6097], ["Al", 0.0621, 0.9161, 0.5445], ["O", 0.3714, 0.7775, 0.9118], ["O", 0.7582, 0.8454, 0.6993], ["Al", 0.6665, 0.1473, 0.7173], ["O", 0.7925, 0.1622, 0.7089], ["Al", 0.2868, 0.8052, 0.782], ["Al", 0.5943, 0.8208, 0.8046], ["O", 0.336, 0.2887, 0.5236], ["Al", 0.9108, 0.7707, 0.5476], ["O", 0.6253, 0.8817, 0.5028], ["O", 0.0458, 0.7776, 0.5297], ["Si", 0.8802, 0.9324, 0.6074], ["O", 0.1753, 0.5874, 0.8131], ["O", 0.7429, 0.0369, 0.538], ["O", 0.6045, 0.2684, 0.697], ["Al", 0.1092, 0.1844, 0.8472], ["Al", 0.6688, 0.197, 0.9429], ["O", 0.0188, 0.3496, 0.9514], ["O", 0.0129, 0.6213, 0.7711], ["O", 0.4298, 0.2243, 0.8951], ["Al", 0.465, 0.7297, 0.7245], ["O", 0.2044, 0.6775, 0.902], ["Al", 0.8248, 0.3028, 0.5289], ["O", 0.85, 0.3551, 0.4835], ["O", 0.6301, 0.1127, 0.4717], ["Al", 0.125, 0.6027, 0.9327], ["O", 0.7421, 0.6885, 0.6393], ["Si", 0.6255, 0.9865, 0.9153], ["O", 0.8215, 0.8271, 0.9677], ["O", 0.41, 0.8303, 0.9918], ["O", 0.6731, 0.0604, 0.9507], ["O", 0.6302, 0.1581, 0.7666], ["O", 0.6338, 0.7568, 0.5694], ["O", 0.6096, 0.8732, 0.6444], ["O", 0.5157, 0.1382, 0.5383], ["O", 0.2001, 0.383, 0.5826], ["O", 0.6551, 0.2445, 0.8956], ["Al", 0.506, 0.8946, 0.5245], ["Al", 0.4447, 0.3357, 0.9289], ["O", 0.7564, 0.3209, 0.7879], ["O", 0.4754, 0.866, 0.8198], ["O", 0.7775, 0.4003, 0.7124], ["O", 0.5658, 0.94, 0.5668], ["O", 0.5817, 0.0586, 0.8825], ["O", 0.0532, 0.3662, 0.5213], ["Al", 0.5726, 0.6907, 0.5328], ["Si", 0.7881, 0.429, 0.6049], ["O", 0.2871, 0.094, 0.5388], ["O", 0.0448, 0.5654, 0.9736], ["O", 0.4012, 0.37, 0.9774], ["Si", 0.0818, 0.6651, 0.6424], ["Al", 0.2695, 0.9828, 0.9009], ["O", 0.4579, 0.7686, 0.5309], ["O", 0.173, 0.9293, 0.5074], ["Al", 0.3951, 0.1775, 0.547], ["O", 0.3473, 0.5498, 0.8842], ["O", 0.4384, 0.0927, 0.8071], ["O", 0.1757, 0.8974, 0.8882], ["Al", 0.623, 0.6929, 0.8646], ["Al", 0.4134, 0.4192, 0.7623], ["O", 0.883, 0.6613, 0.5703], ["O", 0.8909, 0.463, 0.7638], ["O", 0.0929, 0.4291, 0.7837], ["O", 0.1055, 0.2038, 0.5758], ["Al", 0.1058, 0.2407, 0.6894], ["Al", 0.6411, 0.126, 0.5224], ["O", 0.1373, 0.9815, 0.5795], ["O", 0.4329, 0.6538, 0.6803], ["O", 0.3157, 0.8912, 0.5649], ["O", 0.3999, 0.2185, 0.6745], ["Al", 0.9118, 0.1541, 0.7277], ["O", 0.1286, 0.4768, 0.9036], ["O", 0.3087, 0.3558, 0.9124], ["Al", 0.2548, 0.4541, 0.8833], ["Si", 0.5774, 0.5802, 0.7781], ["O", 0.7981, 0.1992, 0.8434], ["O", 0.6678, 0.8984, 0.7774], ["Al", 0.5607, 0.84, 0.5993], ["O", 0.3836, 0.7372, 0.7614], ["Al", 0.545, 0.1848, 0.8734], ["O", 0.9604, 0.6848, 0.6444], ["Al", 0.4696, 0.29, 0.7052], ["Al", 0.9822, 0.9842, 0.858], ["Al", 0.0966, 0.6902, 0.8018], ["O", 0.2876, 0.7702, 0.8341], ["O", 0.8746, 0.5001, 0.6289], ["O", 0.9614, 0.2883, 0.7356], ["Al", 0.7916, 0.2695, 0.8879], ["O", 0.9753, 0.5083, 0.6964], ["O", 0.9115, 0.1202, 0.7789], ["Al", 0.9075, 0.865, 0.7033], ["O", 0.5176, 0.4229, 0.9008], ["O", 0.055, 0.9546, 0.8173], ["O", 0.0644, 0.7463, 0.848], ["O", 0.4507, 0.284, 0.7575], ["Al", 0.9577, 0.4722, 0.9602], ["O", 0.6213, 0.6497, 0.9959], ["O", 0.4887, 0.6941, 0.8644], ["O", 0.8474, 0.7703, 0.8826], ["Al", 0.0919, 0.4461, 0.5608], ["O", 0.5742, 0.2347, 0.828], ["O", 0.8923, 0.0491, 0.5956], ["O", 0.1621, 0.2648, 0.7329], ["O", 0.742, 0.3474, 0.6346], ["Al", 0.4045, 0.8022, 0.8602], ["O", 0.2891, 0.4572, 0.7666], ["O", 0.511, 0.5699, 0.5341], ["Al", 0.3318, 0.6469, 0.9221], ["Al", 0.1267, 0.6853, 0.5576], ["Al", 0.6499, 0.4537, 0.8997], ["Al", 0.0638, 0.3548, 0.9043], ["O", 0.2426, 0.7221, 0.5338], ["Al", 0.2951, 0.9674, 0.5231], ["Al", 0.3949, 0.9777, 0.8212], ["Al", 0.1696, 0.0107, 0.7974], ["O", 0.1998, 0.1173, 0.8236], ["Al", 0.9839, 0.7861, 0.8895], ["O", 0.8789, 0.8922, 0.6511], ["O", 0.4196, 0.4231, 0.5844], ["Al", 0.9606, 0.9895, 0.7799], ["O", 0.7101, 0.2413, 0.5197], ["O", 0.3494, 0.227, 0.5925], ["O", 0.0254, 0.7142, 0.9292], ["O", 0.8013, 0.2364, 0.939], ["O", 0.2417, 0.409, 0.8368], ["Al", 0.0036, 0.4602, 0.6448], ["O", 0.0954, 0.5657, 0.5425], ["O", 0.0555, 0.8933, 0.6973], ["Al", 0.7881, 0.8752, 0.8555]]}, "definitions": "The barrier for holes is the channel's valence edge less the insulator's, and that for electrons is the insulator's conduction edge less the channel's. By our own rule, the glass's valence edge passes over one filled level for every 20 anions, which in oxides usually puts it 0.2 to 0.7 eV under the highest, and with nitrogen can put it further. Its conduction edge passes over up to as many empty levels that are spread over fewer than ten atoms.", "notes_on_the_results": {"caveats": ["The channel has next to no gap in this calculation, and any that the real one has would lower the barrier for electrons."]}, "run_times": ["r²SCAN and HSE06 on the channel's crystal in our DFT code (8 atoms): 59 s on 16 vCPUs (AMD EPYC).", "melt, quench and vibrations of the glass with PET-MAD, 6 runs (125 atoms): 2,697 to 4,099 s each on 4 vCPUs (AMD EPYC).", "r²SCAN relaxation of the glass in our DFT code, 6 runs (125 atoms): 99 to 333 s each on 16 vCPUs (AMD EPYC, Intel Xeon).", "levels of the glass in our DFT code, once with HSE06 and twice with dielectric-dependent PBE0, 6 runs (125 atoms): 133 to 356 s each on 16 vCPUs (AMD EPYC, Intel Xeon).", "melt and quench of the insulator on the channel with PET-MAD, 10 runs (314 atoms): 1,057 to 1,584 s each on 16 vCPUs (AMD EPYC, Intel Xeon).", "r²SCAN relaxation of the stack in our DFT code, 10 runs (314 atoms): 298 to 627 s each on 16 vCPUs (AMD EPYC, Intel Xeon)."]}